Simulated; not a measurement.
{"formula": "Sn7F16", "space_group": "C2/c", "property": "relaxed structure and formation energy", "method": {"name": "r²SCAN+rVV10", "program": "dft", "known_error": "On layered crystals in our tests, it missed measured formation enthalpies by 0.08 eV per atom and volumes by 1.9% on average; but in 131 F-rich crystals, r²SCAN+rVV10, mostly without a U, made every volume smaller than the measured one, by 6% on average. Its competing phases and elements may have used any of our builds. Put on one zero, their energies agreed within 0.13 meV per atom in nine of ten, but about one magnetic run in fifty ended in another state."}, "notes": ["A learned potential took the relaxation's first steps, and DFT finished it. No distortion of lower symmetry was looked for, except any that an order of spins or orbitals brings, so the crystal may be unstable against one.", "The values with spin–orbit coupling rest on a further run, with no atom moved. All the others leave it out.", "The hull is built from a list of measured and predicted phases of these elements, in the same method. Most of those were relaxed by a learned potential and then loosely by DFT, which in a few left the potential's cell as it was.", "A label such as Sn1 counts that element's sites, in the structure's order.", "The formation energy is relative to grey Sn and F₂ molecules.", "Our list of phases has no other structure of this formula, so none was compared.", "The gap of a halide in r²SCAN+rVV10 is typically 25 to 35% too narrow, by our tests."], "values": {"formation_energy_eV_per_atom": -2.523, "energy_above_hull_meV_per_atom": 5, "cohesive_energy_eV_per_atom": 4.19, "band_gap_eV": 3.58, "gap_is_direct": true, "least_direct_gap_eV": 3.58, "density_g_per_cm3": 4.97, "volume_Å3_per_atom": 16.49, "magnetic_order": "none", "formation_energy_with_spin_orbit_eV_per_atom": -2.513, "band_gap_with_spin_orbit_eV": 3.57, "least_direct_gap_with_spin_orbit_eV": 3.57, "dimensions_of_bonding": 2, "is_polar": false, "nearest_neighbours_Å": {"Sn–F": 1.97}, "neighbours": {"Sn1": "6 F at 1.97 Å [SnF₆ octahedron]", "Sn2": "6 F (3 at 2.09 to 2.17 and 3 at 2.55 to 2.67 Å)", "Sn3": "3 F (1 at 2.06, 1 at 2.14 and 1 at 2.18 Å) [SnF₃ trigonal pyramid]", "Sn4": "6 F (4 at 2.16 to 2.33 and 2 at 2.82 to 2.91 Å) [2 more F at 3.19 to 3.23 Å]", "F1 and F2": "2 Sn (1 at 1.97 and 1 at 2.55 to 2.66 Å) (136 to 148° apart)", "F3": "3 Sn (1 at 1.97, 1 at 2.67 and 1 at 2.82 Å)", "F4, F5, F6, F7 and F8": "2 Sn at 2.06 to 2.33 Å (125 to 143° apart)"}, "shortest_distances_of_other_pairs_Å": {"Sn–Sn": 3.83}, "lowest_mixture_of_other_formulas": [{"formula": "SnF2", "space_group": "Pbcn", "share_of_atoms": 0.522, "formation_energy_eV_per_atom": -2.446, "structure_is_from": "our own calculations"}, {"formula": "Sn3F8", "space_group": "P2_1/c", "share_of_atoms": 0.478, "formation_energy_eV_per_atom": -2.616, "structure_is_from": "the Materials Project"}], "energy_above_that_mixture_meV_per_atom": 5}, "structure": {"cell": {"a": 18.137, "b": 7.657, "c": 10.923, "beta": 91.33}, "sites": [["Sn", "4e", 0, 0.1671, 0.25], ["Sn", "8f", 0.0725, 0.3299, 0.8909], ["Sn", "8f", 0.1463, 0.1034, 0.5286], ["Sn", "8f", 0.2068, 0.4116, 0.1787], ["F", "8f", 0.038, 0.1607, 0.0823], ["F", "8f", 0.0739, 0.0126, 0.7927], ["F", "8f", 0.0724, 0.3489, 0.2967], ["F", "8f", 0.1301, 0.4915, 0.014], ["F", "8f", 0.1527, 0.3603, 0.7516], ["F", "8f", 0.1605, 0.16, 0.9568], ["F", "8f", 0.2212, 0.0075, 0.6567], ["F", "8f", 0.2362, 0.1289, 0.4064]], "relaxed_in": "r²SCAN+rVV10", "before_relaxation": {"source": "a guess, made by putting other elements into another crystal's structure, and relaxing or resizing it with learned potentials", "space_group": "C2/c", "cell": {"a": 18.492, "b": 7.771, "c": 11.093, "beta": 91.1}, "sites": [["Sn", "4e", 0, 0.1677, 0.25], ["Sn", "8f", 0.0744, 0.3252, 0.895], ["Sn", "8f", 0.149, 0.1028, 0.5289], ["Sn", "8f", 0.205, 0.4143, 0.1814], ["F", "8f", 0.0385, 0.1629, 0.0844], ["F", "8f", 0.0713, 0.0116, 0.7954], ["F", "8f", 0.0713, 0.3467, 0.2965], ["F", "8f", 0.1302, 0.4859, 0.0169], ["F", "8f", 0.1532, 0.3616, 0.7543], ["F", "8f", 0.1599, 0.1568, 0.9582], ["F", "8f", 0.2202, 0.0072, 0.6582], ["F", "8f", 0.2381, 0.1243, 0.4084]]}}, "notes_on_the_results": {"notes": ["Through its 3 to 6 F, each Sn shares edges with 0 to 2 Sn, and corners with 2 to 8 Sn (Sn–F–Sn 124 to 148°).", "The strongest bonds, judged by their lengths, form layers and separate SnF₆ groups, and the shortest contact between those is Sn–F at 2.55 Å.", "The SnF₂ in the mixture lies 5 meV per atom below a measured form, which is in space group C2/c (COD 1523455).", "The relaxed crystal is itself among the listed phases, one built by analogy with a form of TiSn₆F₁₆.", "No moments survive from a start with parallel spins.", "The band gap is direct, at a point near k = (1, 0.39, 0). Here k is in the reciprocal axes of the conventional cell."]}, "run_times": {"relaxation_and_ground_state": ["The learned potential PET-MAD, first guess at the structure, which DFT may not use (46 atoms): 12 s on 4 vCPUs (Intel Xeon).", "r²SCAN+rVV10 single point, 2 runs (46 atoms): 14 s (12 k-points) and 26 s (18 k-points, spin-polarised) on 16 vCPUs (Intel Xeon).", "r²SCAN+rVV10 relaxation, 2 runs (46 atoms): 23 s (48 k-points, 2 steps) and 30 s (18 k-points, 10 steps) on 16 vCPUs (AMD EPYC).", "r²SCAN+rVV10 single point with band energies, 3 runs (46 atoms, 18 k-points): from 12 s (bands at 15 k-points) to 65 s (bands at 51 k-points) on 16 vCPUs, summing to 92 s.", "r²SCAN+rVV10+SOC single point with band energies (46 atoms, 12 k-points, bands at 13 k-points): 34 s on 16 vCPUs (AMD EPYC).", "Together these used 59 vCPU-minutes."]}}